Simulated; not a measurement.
{"formula": "Sc2RhPtIn4", "space_group": "Amm2", "property": "relaxed structure and formation energy", "method": {"name": "r²SCAN", "program": "dft", "known_error": "On alloys and other crystals with few anions or none in our tests, it missed measured formation enthalpies by 0.05 eV per atom and volumes by 1.5% on average. Its competing phases and elements may have used any of our builds. Put on one zero, their energies agreed within 0.13 meV per atom in nine of ten, but about one magnetic run in fifty ended in another state."}, "notes": ["DFT took every step of the relaxation. No distortion of lower symmetry was looked for, except any that an order of spins or orbitals brings, so the crystal may be unstable against one.", "The values with spin–orbit coupling rest on a further run, with no atom moved. All the others leave it out.", "The hull is built from a list of measured and predicted phases of these elements, in the same method. Most of those were relaxed by a learned potential and then loosely by DFT, which in a few left the potential's cell as it was.", "In our tests the cohesive energies of 22 transition metals missed by 0.4 eV per atom on average, and a compound carries its elements' errors in proportion.", "The states at the Fermi level are averaged over about 0.1 eV.", "A label such as Sc1 counts that element's sites, in the structure's order.", "The formation energy is relative to hcp Sc (ferromagnetic in r²SCAN, unlike the real metal; the moments lower that metal by about 40 meV per Sc atom), fcc Rh, fcc Pt and tetragonal In.", "Our list of phases has no other structure of this formula, so none was compared."], "caution": "Some of these results are doubtful; see the notes after them.", "structure": {"cell": {"a": 7.72, "b": 4.242, "c": 9.984}, "sites": [["Sc", "2a", 0, 0, 0], ["Sc", "2b", 0.5, 0, 0.141], ["Rh", "2a", 0, 0, 0.2845], ["Pt", "2b", 0.5, 0, 0.852], ["In", "4c", 0.199, 0, 0.7078], ["In", "4c", 0.2951, 0, 0.4299]], "relaxed_in": "r²SCAN", "before_relaxation": {"source": "a calculated one from the Open Quantum Materials Database", "space_group": "Amm2", "cell": {"a": 7.293, "b": 4.432, "c": 10.157}, "sites": [["Sc", "2a", 0, 0, 0], ["Sc", "2b", 0.5, 0, 0.1441], ["Rh", "2a", 0, 0, 0.2669], ["Pt", "2b", 0.5, 0, 0.8673], ["In", "4c", 0.2033, 0, 0.7052], ["In", "4c", 0.2909, 0, 0.4299]]}}, "values": {"formation_energy_eV_per_atom": -0.687, "energy_above_hull_meV_per_atom": 62, "cohesive_energy_eV_per_atom": 4.28, "band_gap_eV": 0.0, "states_at_fermi_level_per_eV_per_atom": 0.52, "unenhanced_sommerfeld_coefficient_mJ_per_K2_per_mol_of_atoms": 1.23, "density_g_per_cm3": 8.6, "volume_Å3_per_atom": 20.44, "magnetic_order": "none", "formation_energy_with_spin_orbit_eV_per_atom": -0.685, "band_gap_with_spin_orbit_eV": 0.0, "states_at_fermi_level_with_spin_orbit_per_eV_per_atom": 0.52, "dimensions_of_bonding": 3, "is_polar": true, "nearest_neighbours_Å": {"Rh–In": 2.7, "Pt–In": 2.73, "Sc–Rh": 2.84, "Sc–Pt": 2.88}, "neighbours": {"Sc1": "3 Rh (1 at 2.84 and 2 at 3.02 Å) and 10 In (4 at 3.19, 2 at 3.30 and 4 at 3.34 Å)", "Sc2": "3 Pt (1 at 2.88 and 2 at 2.99 Å) and 10 In (4 at 3.22, 2 at 3.29 and 4 at 3.38 Å)", "Rh": "6 In (2 at 2.70 and 4 at 2.73 Å) and 3 Sc (1 at 2.84 and 2 at 3.02 Å)", "Pt": "6 In (2 at 2.73 and 4 at 2.76 Å) and 3 Sc (1 at 2.88 and 2 at 2.99 Å)", "In1": "2 Rh at 2.73 Å, 1 Pt at 2.73 Å, 4 In (1 at 2.87, 1 at 3.07 and 2 at 3.16 Å) and 5 Sc (2 at 3.22, 1 at 3.30 and 2 at 3.34 Å)", "In2": "1 Rh at 2.70 Å, 2 Pt at 2.76 Å, 4 In (1 at 2.87 and 3 at 3.16 Å) and 5 Sc (2 at 3.19, 1 at 3.29 and 2 at 3.38 Å)"}, "lowest_mixture_of_other_formulas": [{"formula": "Sc3Pt2In3", "space_group": "P-62m", "share_of_atoms": 0.5, "formation_energy_eV_per_atom": -0.958, "structure_is_from": "OQMD"}, {"formula": "ScRhIn5", "space_group": "P4/mmm", "share_of_atoms": 0.25, "formation_energy_eV_per_atom": -0.459, "structure_is_by_analogy": true}, {"formula": "RhIn3", "space_group": "P4_2/mnm", "share_of_atoms": 0.143, "formation_energy_eV_per_atom": -0.392, "structure_is_from": "the Materials Project"}, {"formula": "ScRh2In", "space_group": "Fm-3m", "share_of_atoms": 0.107, "formation_energy_eV_per_atom": -0.926, "structure_is_from": "the Materials Project"}], "energy_above_that_mixture_meV_per_atom": 62, "lower_form_from_a_second_start": {"space_group": "Amm2", "cell": {"a": 8.536, "b": 3.73, "c": 10.251}, "sites": [["Sc", "2a", 0, 0, 0], ["Sc", "2b", 0.5, 0, 0.1332], ["Rh", "2a", 0, 0, 0.3089], ["Pt", "2b", 0.5, 0, 0.8313], ["In", "4c", 0.2019, 0, 0.7081], ["In", "4c", 0.2922, 0, 0.4332]]}}, "notes_on_the_results": {"notes": ["Started from a learned potential's guess instead, DFT relaxes the crystal into another form, with space group Amm2 and 20.40 Å³ per atom, which is 7 meV per atom lower, and which the energy above the hull doesn't count.", "Neighbours in that form: Sc1 has 3 Rh (2 at 2.70 and 1 at 3.17 Å, the nearest two 87° apart) and 8 In (4 at 3.19 and 4 at 3.32 Å). Sc2 has 3 Pt (2 at 2.76 and 1 at 3.09 Å, the nearest two 85° apart) and 8 In (4 at 3.25 and 4 at 3.29 Å). Rh has 3 Sc (2 at 2.70 and 1 at 3.17 Å) and 6 In (4 at 2.74 and 2 at 2.80 Å). Pt has 3 Sc (2 at 2.76 and 1 at 3.09 Å) and 6 In (4 at 2.78 and 2 at 2.84 Å). In1 has 2 Rh at 2.74 Å, 1 Pt at 2.84 Å, 3 In (1 at 2.92 and 2 at 3.06 Å) and 4 Sc (2 at 3.25 and 2 at 3.32 Å). In2 has 2 Pt at 2.78 Å, 1 Rh at 2.80 Å, 3 In (1 at 2.92 and 2 at 3.06 Å) and 4 Sc (2 at 3.19 and 2 at 3.29 Å). The shortest Sc–Sc distance is 3.73 Å, Rh–Rh 3.73 Å and Pt–Pt 3.73 Å.", "The other values and the later notes are of the crystal, and not of that form.", "No lower state came from starting with parallel or opposed spins."]}, "run_times": {"relaxation_and_ground_state": ["The learned potential PET-MAD, first guess at the structure, which DFT may not use (8 atoms): 13 s on 4 vCPUs (AMD EPYC).", "r²SCAN single point, 15 runs (8 atoms): from 10 s (72 k-points, spin-polarised) to 35 s (600 k-points) on 4 vCPUs, summing to 5.6 min.", "r²SCAN single point, 8 runs (16 atoms, spin-polarised, light settings): from 13 s (96 k-points) to 30 s (150 k-points) on 16 vCPUs (AMD EPYC), summing to 2.8 min.", "r²SCAN relaxation, 3 runs (8 atoms): from 13 s (240 k-points, 5 steps) to 25 s (540 k-points, 4 steps) on 16 vCPUs, summing to 52 s.", "r²SCAN relaxation (8 atoms, 96 k-points, 7 steps): 16 s on 4 vCPUs (AMD EPYC).", "r²SCAN single point with band energies (8 atoms, 288 k-points, bands at 244 k-points): 16 s on 16 vCPUs (AMD EPYC).", "r²SCAN single point with density of states (8 atoms, 108 k-points, 864-point k-mesh for the density of states): 17 s on 4 vCPUs (AMD EPYC).", "r²SCAN+SOC single point with density of states (8 atoms, 108 k-points, 864-point k-mesh for the density of states): 29 s on 16 vCPUs (AMD EPYC).", "Together these used 97 vCPU-minutes."]}}